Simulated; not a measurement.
{"formula": "YRhGa", "space_group": "Pnma", "property": "plasma frequency and Fermi velocity", "method": {"name": "r²SCAN", "program": "The DFT code and BoltzTraP2 26.3.1", "known_error": "In our tests on 28 metals, its plasma frequencies missed the measured ones by 13% in the median and were mostly too high, most of all in the magnets Fe and FeSn, at 1.7 and 2.6 times the measured."}, "notes": ["BoltzTraP2 interpolated the bands from 400 irreducible k-points. The sums over the Fermi surface are at 300 K, without spin–orbit coupling. The plasma frequency is Drude's, unscreened. All electrons are taken to have one mean free path λ, which isn't calculated. Correlations that make electrons heavier are left out.", "The remaining notes are on the crystal's structure and ground state.", "A crystal with this formula and space group has been made, but this one began from another, predicted structure, and needn't have the same arrangement of atoms."], "caution": "The crystal's structure or ground state is in some doubt; see the notes after the results.", "values": {"plasma_frequency_eV": 2.96, "rms_fermi_velocity_1e5_m_per_s": 3.01, "resistivity_times_mean_free_path_1e-16_ohm_m2": 18.3, "lowest_plasma_frequency_eV": 2.53, "highest_plasma_frequency_eV": 3.27, "resistivity_times_mean_free_path_along_best_axis_1e-16_ohm_m2": 15.6, "resistivity_times_mean_free_path_along_worst_axis_1e-16_ohm_m2": 23.8}, "structure": {"cell": {"a": 7.094, "b": 4.484, "c": 7.154}, "sites": [["Y", "4c", 0.0158, 0.25, 0.1947], ["Rh", "4c", 0.3414, 0.25, 0.9336], ["Ga", "4c", 0.1984, 0.25, 0.6039]], "relaxed_in": "r²SCAN", "starting_structure": "a calculated one from the Open Quantum Materials Database"}, "ground_state": {"method": "r²SCAN", "program": "dft", "energy_above_hull_meV_per_atom": 0, "magnetic_order": "none"}, "notes_on_the_results": {"notes": ["The plasma frequency is 3.27 eV along b, 3.03 along c and 2.53 along a, with a root mean square of 2.96. On their own k-mesh, these sums have 0.70 states per eV and atom at the Fermi level.", "The resistivity times λ is 15.6 × 10⁻¹⁶ Ω m² along b, 17.2 along c and 23.8 along a, with a harmonic mean of 18.3.", "The remaining notes are on the crystal's structure and ground state.", "Learned potentials relaxed some other structures of this formula and put them higher, and DFT didn't calculate them, so one may still be lower."]}, "run_times": {"this_property": ["r²SCAN single point with band energies, 5 runs (12 atoms, 192 k-points): from 8 s (bands at 69 k-points) to 21 s (bands at 320 k-points) on 16 vCPUs (AMD EPYC), summing to 80 s.", "BoltzTraP2, band interpolation and Boltzmann transport, 3 runs (12 atoms): from 3 s (8 bands, 69 irreducible k-points) to 4 s (7 bands, 400 irreducible k-points) on 4 vCPUs (AMD EPYC), summing to 10 s.", "Together these used 22 vCPU-minutes."]}}